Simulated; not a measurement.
{"formula": "PrCu4Al8", "space_group": "I4/mmm", "property": "phonon-limited electrical resistivity", "method": {"name": "Harmonic phonons and their coupling to the electrons by linear response in r²SCAN, without spin–orbit coupling, and then the Boltzmann equation, whose result our own script scales to the converged plasma energy", "program": "our DFT code", "known_error": "In our tests it gave 0.35 to 1.6 times the measured resistivities of 37 compounds, and typically 0.85 times, but no crystal in those tests has 4f moments."}, "notes": ["The mesh of phonons stands for a supercell 15 Å wide. The electrons' smearing of 0.4 eV, with which the phonons were calculated, can hide a weak charge-density wave. For the sums over the Fermi surface, the phonons and their coupling were interpolated onto a much denser mesh.", "The resistivity that is given without an axis is the inverse of the conductivity's mean over directions, the mean free path is a mean too, and the plasma energy a root mean square.", "The 4f moments of Pr, which would scatter the carriers too, are left out.", "In our tests on 20 superconductors, λ in r²SCAN was typically 1.5 times the value inferred from experiment.", "The remaining notes are on the crystal's structure and ground state.", "Pr is calculated as trivalent, with its 4f electrons held in the core, so their moment and levels are left out. Its PAW file is pslibrary's, regenerated with an added f projector that was set by agreement with VASP."], "caution": "Some of these results are doubtful; see the notes after them.", "structure": {"cell": {"a": 8.807, "c": 5.136}, "sites": [["Pr", "2a", 0, 0, 0], ["Cu", "8f", 0.25, 0.25, 0.25], ["Al", "8i", 0.3495, 0, 0], ["Al", "8j", 0.2774, 0.5, 0]], "relaxed_in": "r²SCAN", "starting_structure": "a calculated one from the Materials Project"}, "values": {"resistivity_300K_microohm_cm": 14, "resistivity_by_axis_300K_microohm_cm": {"a": 14, "c": 13}, "resistivity_rise_300K_percent_per_K": 0.39, "resistivity_77K_microohm_cm": 1.7, "resistivity_of_8nm_wire_along_best_of_three_axes_300K_microohm_cm": 33, "current_weighted_mean_free_path_300K_nm": 14, "drude_lifetime_300K_fs": 18, "electronic_thermal_conductivity_by_wiedemann_franz_300K_W_per_m_K": 53, "plasma_energy_eV": 4.5, "plasma_energy_by_axis_eV": {"a": 4.4, "c": 4.7}, "root_mean_square_fermi_speed_1e6_m_per_s": 0.71, "states_of_both_spins_at_fermi_level_per_eV_per_atom": 0.24, "electron_phonon_coupling_lambda": 0.25, "transport_electron_phonon_coupling": 0.25, "phonon_energy_below_which_half_of_the_transport_coupling_lies_meV": 21, "phonon_energy_below_which_half_of_the_resistivity_at_77K_lies_meV": 16}, "ground_state": {"method": "r²SCAN", "program": "our DFT code", "energy_above_hull_meV_per_atom": 1, "magnetic_order_without_4f_moments": "none"}, "notes_on_the_results": {"notes": ["In μΩ cm, the resistivity is 1207 times the transport coupling, λ_tr, over the square of the plasma energy in eV, times 0.92 for how fully 300 K excites the phonons, and times 0.98 for the rest: the current favours the states that scatter least, and the bands change within kT of the Fermi level. The rise with temperature and the value at 77 K are by Ziman's formula, which at 77 K lay 10 to 80% above the full Boltzmann equation in our tests.", "The wire is a square one along c, the best of three directions at right angles, whose walls scatter every electron diffusely. Wires in other directions may differ: in our two tests on cubic metals, they gave up to 7% more in NiAl, and about twice as much in ReO₃.", "The mean free path isn't scaled to the converged plasma energy, and its convergence with the mesh for the Fermi surface wasn't checked. With an eighth of the points on the mesh for the Fermi surface, the resistivity comes out within 1%, and the wire's differs by under 1%. The full mesh's density of states is within 3% of the converged one. The phonons' own mesh wasn't refined. The phonons were calculated directly at none of the wavevectors that would double the primitive cell, so an instability there could be missed."]}, "run_times": {"this_property": ["Our DFT code, r²SCAN single point, 2 runs (13 atoms): 8 s (45 k-points) and 25 s (500 k-points) on 4 vCPUs (Intel Xeon).", "Our DFT code, r²SCAN relaxation (13 atoms, 180 k-points, 2 steps): 12 s on 16 vCPUs (Intel Xeon).", "Our DFT code, r²SCAN DFPT electron–phonon coupling with its ground state, Boltzmann resistivity and Eliashberg equations (13 atoms, 6×6×6 k-mesh, 3×3×3 q-mesh, 16×16×16 fine k- and q-mesh): 51 min on 60 vCPUs (Intel Xeon).", "Together these used 51 vCPU-hours."]}}